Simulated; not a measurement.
{"formula": "Nb5Pd4Pt", "space_group": "P4/mmm", "property": "electric field gradients and quadrupole couplings", "method": {"name": "r²SCAN", "program": "our DFT code", "known_error": "These runs use's own PAW data, which differ from the ground state's."}, "notes": ["The gradients are for atoms at rest. Vzz is the tensor's principal value of largest size. A coupling is the size of eQVzz/h, for the isotope's tabulated quadrupole moment Q (Stone, IAEA, INDC(NDS)-0833, 2021). A site's number counts its element's sites in the structure's order.", "Spin–orbit coupling is left out, which can move the gradients at and beside Pt. In our tests it moved some heavy elements' by next to nothing, and Bi's in Bi₂Se₃ by over half.", "We haven't compared a gradient at Pt with measurement, so the known error doesn't cover it."], "structure": {"cell": {"a": 2.798, "c": 20.576}, "sites": [["Nb", "1a", 0, 0, 0], ["Nb", "2g", 0, 0, 0.1999], ["Nb", "2g", 0, 0, 0.4001], ["Pd", "2h", 0.5, 0.5, 0.0999], ["Pd", "2h", 0.5, 0.5, 0.3001], ["Pt", "1d", 0.5, 0.5, 0.5]], "relaxed_in": "r²SCAN", "starting_structure": "a calculated one from the Alexandria database"}, "values": {"sites": {"Nb1": {"Vzz_1e21_V_per_m2": -0.84, "asymmetry": 0.0, "isotope": "93Nb", "quadrupole_coupling_size_MHz": 6.48, "highest_NQR_line_MHz": 1.08}, "Nb2": {"Vzz_1e21_V_per_m2": -0.99, "asymmetry": 0.0, "isotope": "93Nb", "quadrupole_coupling_size_MHz": 7.66, "highest_NQR_line_MHz": 1.28}, "Nb3": {"Vzz_1e21_V_per_m2": -0.28, "asymmetry": 0.0, "isotope": "93Nb", "quadrupole_coupling_size_MHz": 2.15, "highest_NQR_line_MHz": 0.359}, "Pd1": {"Vzz_1e21_V_per_m2": -1.71, "asymmetry": 0.0, "isotope": "105Pd", "quadrupole_coupling_size_MHz": 27.3, "highest_NQR_line_MHz": 8.19}, "Pd2": {"Vzz_1e21_V_per_m2": -2.14, "asymmetry": 0.0, "isotope": "105Pd", "quadrupole_coupling_size_MHz": 34.2, "highest_NQR_line_MHz": 10.3}, "Pt": {"Vzz_1e21_V_per_m2": -9.42, "asymmetry": 0.0, "Vzz_axis": "along c"}}}, "ground_state": {"method": "r²SCAN", "program": "our DFT code", "energy_above_hull_meV_per_atom": 60, "magnetic_order": "none"}, "notes_on_the_results": {"notes": ["By Löwdin's projections in our DFT code, Pt's d orbitals hold 8.82 electrons, and dxy + dx²−y² − (dxz + dyz)/2 − dz² is +0.03, with z along the axis of Vzz. These counts move charge from anions to cations, so they compare only between sites with like neighbours, and to about 0.03 electron. A positive imbalance makes Vzz more positive, but uneven p orbitals, which aren't counted, often outweigh it.", "The gradient at Pd1, Pd2 and Pt is what is left of large parts that cancel. In our repeats of gradients over 0.3 × 10²¹ V/m² that passed our other checks, our DFT code's and VASP's sizes differed by over a quarter at 3 of 36 sites of Pd.", "At Nb1, Nb2, Nb3, Pd1 and Pd2, a coarser mesh of k-points may change the gradient by up to a quarter, or by 0.04 × 10²¹ V/m² where it is small."]}, "run_times": {"this_property": ["Our DFT code, r²SCAN single point with electric field gradients (10 atoms, 2,646 k-points): 72 s on 4 vCPUs (Intel Xeon).", "Our DFT code, r²SCAN single point with electric field gradients on a coarser k-mesh as a check (10 atoms, 1,156 k-points): 85 s on 4 vCPUs (Intel Xeon).", "Our DFT code, r²SCAN single point (10 atoms, 676 k-points): 30 s on 4 vCPUs (AMD EPYC).", "Together these used 12 vCPU-minutes."]}}